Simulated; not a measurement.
{"material": "PtSi on 6H-SiC(000-1)", "family": "contacts to silicon carbide", "design": {"semiconductor": "6H-SiC", "face": "(000-1)", "contact": "PtSi"}, "name": "PtSi on 6H-SiC(000-1)", "semiconductor": "6H-SiC", "semiconductor_face": "(000-1)", "contact": "PtSi", "contact_structure": "MnP type", "contact_space_group": "Pnma", "spin": "none, so any magnetic order is left out", "terminating_element": null, "segregated_element": null, "method": "Periodic cells of alternating semiconductor and contact, each with two interfaces and its own orientation of the contact, which takes the strain. The learned potential PET-MAD chose each cell's endings and arrangement. Our DFT code then relaxed all but the semiconductor's middle in r²SCAN (PAW, 480 eV). A barrier joins r²SCAN's Fermi level to the bulk's HSE06 band edges through the electrostatic potential in that middle, with spin–orbit coupling in the valence edge. It is the named face's, and the interface energy is the mean of that face's and the opposite one's. The interface energy is against the bulk semiconductor and the strained contact, whose strain energy is the learned potential's, at the chemical potentials given, which are in the middle of any range that is left free, and against the pure element for any added atoms. That with no reservoir has each cell at the potentials that favour it least, of those that the two crystals allow. A relaxation has settled once its forces are under 0.12 eV/Å and the next step promises under 0.03 eV, or once they are under 0.35 eV/Å and two steps have gained under 0.03 eV.", "check_against_measurements": {"summary": "This method failed its comparison with measurements on such contacts. Against 8 published barriers of cleanly laid or reacted contacts on bare 6H-SiC, it was 0.39 eV off (root mean square), and 0.18 eV too high on average. Seven more, on oxygen-covered 3C-SiC, were 0.71 eV too low. Over all 15, the difference between two contacts was 0.51 eV off, which is worse than the 0.41 eV of predicting none, and had the right sign in only 12 of 23 pairs that differ by 0.2 eV or more. Most compounds, and interface energies, are unchecked. The calculated gaps are 0.11 to 0.14 eV under the measured ones in Hara's thesis (Kyoto University). So these values are this method's, and aren't known to be a real contact's.", "properties": {}}, "notes": ["on this polar face the barrier is rough, as the potential's slope in the semiconductor's middle is followed in a straight line to the face", "every interface is clean and at 0 K; the search lets the outer 3 to 4 Å of each crystal mix, which for a reactive metal can take up most or all of the contact, as that may be only 11 Å thick", "the search is short and can miss the lowest arrangement, and the barriers have no image lowering or band bending", "the k-mesh is shifted to leave out the zone's centre, so states at a band's very edge aren't sampled; a negative barrier means that the Fermi level lies in the band, and its size is rough", "VASP supplied the band edges' small steps from the k-mesh to the true extrema, and the spin–orbit shift", "the search could add or remove outer atoms, so the element that meets the contact needn't be the one that usually ends this face"], "electron_barrier_eV": 1.38, "hole_barrier_eV": 1.53, "hse06_band_gap_eV": 2.91, "interface_energy_J_per_m2": 1.29, "interface_energy_with_no_reservoir_J_per_m2": 1.35, "values_are": "means over the cells", "cells_without_a_result": 0, "barrier_standard_error_eV": 0.67, "barrier_standard_error_is": "from these cells' scatter", "chemical_potentials_against_the_elements_eV": {"Si": -0.36, "C": -0.36, "Pt": -1.03}, "cells": [{"contact_face": "(010)", "contact_strains_percent": [3.5, -5.1], "area_angstrom2": 32.8, "formula": "C36Pt16Si52", "electron_barrier_eV": 2.05, "hole_barrier_eV": 0.86, "interface_energy_J_per_m2": 1.05, "rough_electron_barrier_at_the_opposite_face_eV": 1.37, "k_mesh": [6, 4, 1], "largest_force_eV_per_angstrom": 0.106, "relaxation_settled": true, "thickest_mixed_layer_angstrom": 0.0, "contact_atoms": 32, "contact_atoms_over_3.6_angstrom_from_the_semiconductors": 24, "structure_from_the_learned_potential": {"lattice_angstrom": [[4.615, 2.664, 0.0], [-3.077, 5.329, 0.0], [1.686, 0.958, 37.663]], "species": ["Pt", "Si", "Si", "Pt", "Pt", "Pt", "Si", "Si", "Si", "Si", "Si", "Si", "C", "C", "C", "C", "Si", "Si", "Si", "Si", "C", "C", "C", "C", "Si", "Si", "Si", "Si", "C", "C", "C", "C", "Si", "Si", "Si", "Si", "C", "C", "C", "C", "Si", "Si", "Si", "Si", "C", "C", "C", "C", "Si", "Si", "Si", "Si", "C", "C", "C", "C", "Si", "Si", "Si", "Si", "C", "C", "C", "C", "Si", "Si", "Si", "Si", "C", "C", "C", "C", "Si", "Si", "Si", "Si", "C", "C", "C", "C", "Si", "Si", "Pt", "Pt", "Pt", "Pt", "Si", "Si", "Pt", "Si", "Si", "Pt", "Pt", "Si", "Si", "Pt", "Pt", "Si", "Si", "Pt", "Pt", "Si", "Si", "Pt"], "cartesian_positions_angstrom": [[0.094, 0.615, -14.486], [2.784, 4.81, -14.458], [-0.616, 5.338, -14.438], [2.125, 2.428, -14.377], [1.032, 4.59, -12.799], [-1.666, 3.928, -12.807], [0.193, 2.34, -12.666], [0.595, 6.982, -12.639], [-1.545, 4.403, -10.436], [1.499, 4.458, -10.428], [0.02, 1.787, -10.383], [3.097, 1.791, -10.371], [3.066, 3.576, -9.803], [-1.527, 6.201, -9.802], [-0.004, 3.55, -9.73], [1.535, 6.218, -9.724], [3.074, 3.564, -7.885], [-1.533, 6.211, -7.886], [-0.002, 3.556, -7.859], [1.539, 6.217, -7.856], [1.545, 2.662, -7.26], [-0.001, 0.009, -7.258], [-0.002, 5.33, -7.24], [3.076, 5.328, -7.239], [-1.537, 2.664, -5.348], [-0.001, 5.331, -5.348], [0.0, 0.005, -5.355], [1.542, 2.663, -5.356], [1.539, 6.22, -4.721], [1.538, 0.889, -4.72], [3.077, 3.552, -4.72], [0.003, 3.552, -4.721], [1.538, 6.217, -2.831], [1.538, 0.888, -2.831], [3.077, 3.553, -2.831], [0.0, 3.553, -2.831], [0.0, 7.105, -2.204], [0.0, 1.776, -2.204], [1.538, 4.441, -2.204], [-1.538, 4.441, -2.204], [0.0, 7.105, -0.317], [0.0, 1.776, -0.317], [1.538, 4.441, -0.317], [-1.538, 4.441, -0.317], [-1.538, 2.664, 0.307], [0.0, 5.329, 0.307], [0.0, 0.0, 0.307], [1.538, 2.664, 0.307], [-1.538, 2.664, 2.2], [0.0, 5.329, 2.2], [0.0, 0.0, 2.2], [1.538, 2.664, 2.2], [0.0, 7.105, 2.831], [0.0, 1.776, 2.831], [1.538, 4.441, 2.831], [-1.538, 4.441, 2.831], [-0.0, 7.104, 4.723], [0.0, 1.773, 4.723], [1.539, 4.438, 4.723], [-1.539, 4.44, 4.723], [1.537, 6.214, 5.345], [1.54, 0.886, 5.35], [3.078, 3.551, 5.349], [-0.002, 3.55, 5.345], [1.536, 6.214, 7.239], [-0.001, 3.547, 7.24], [1.54, 0.885, 7.248], [3.078, 3.549, 7.247], [1.536, 2.667, 7.855], [-3.071, 5.318, 7.859], [-1.545, 2.668, 7.86], [0.004, 5.316, 7.864], [3.052, 5.307, 9.767], [1.562, 2.654, 9.772], [-0.025, 5.311, 9.772], [0.004, 0.016, 9.777], [3.089, 3.562, 10.335], [-1.521, 6.217, 10.338], [-0.023, 3.531, 10.39], [1.516, 6.199, 10.404], [-0.082, 3.029, 12.196], [1.05, 6.38, 12.217], [3.68, 3.442, 12.47], [1.747, 1.453, 12.473], [0.055, 4.703, 13.926], [2.57, 5.674, 14.038], [1.983, 3.224, 14.1], [-2.407, 5.426, 14.117], [1.817, 1.54, 15.849], [-0.209, 3.116, 15.846], [1.082, 6.248, 15.902], [3.79, 3.455, 16.043], [-0.017, 4.759, 17.618], [1.964, 3.225, 17.714], [-2.351, 5.407, 17.764], [2.586, 5.578, 17.828], [1.806, 1.559, 19.472], [-0.208, 3.103, 19.545], [1.065, 6.242, 19.598], [3.805, 3.422, 19.667], [-0.034, 4.774, 21.31], [1.97, 3.206, 21.378], [-2.363, 5.404, 21.422], [2.597, 5.55, 21.479]]}, "structure_relaxed_in_r2scan": {"lattice_angstrom": [[4.615, 2.664, 0.0], [-3.077, 5.329, 0.0], [1.603, 0.914, 37.625]], "species": ["Pt", "Si", "Si", "Pt", "Pt", "Pt", "Si", "Si", "Si", "Si", "Si", "Si", "C", "C", "C", "C", "Si", "Si", "Si", "Si", "C", "C", "C", "C", "Si", "Si", "Si", "Si", "C", "C", "C", "C", "Si", "Si", "Si", "Si", "C", "C", "C", "C", "Si", "Si", "Si", "Si", "C", "C", "C", "C", "Si", "Si", "Si", "Si", "C", "C", "C", "C", "Si", "Si", "Si", "Si", "C", "C", "C", "C", "Si", "Si", "Si", "Si", "C", "C", "C", "C", "Si", "Si", "Si", "Si", "C", "C", "C", "C", "Si", "Si", "Pt", "Pt", "Pt", "Pt", "Si", "Si", "Pt", "Si", "Si", "Pt", "Pt", "Si", "Si", "Pt", "Pt", "Si", "Si", "Pt", "Pt", "Si", "Si", "Pt"], "cartesian_positions_angstrom": [[0.119, 0.646, -14.446], [2.813, 4.822, -14.466], [-0.575, 5.351, -14.462], [2.159, 2.442, -14.43], [1.047, 4.607, -12.824], [-1.639, 3.93, -12.826], [0.229, 2.369, -12.658], [0.63, 7.005, -12.654], [-1.547, 4.405, -10.428], [1.503, 4.452, -10.429], [0.022, 1.796, -10.382], [3.103, 1.786, -10.382], [3.073, 3.574, -9.806], [-1.522, 6.204, -9.807], [-0.004, 3.557, -9.73], [1.539, 6.212, -9.729], [3.077, 3.565, -7.887], [-1.529, 6.212, -7.888], [-0.001, 3.555, -7.86], [1.541, 6.215, -7.859], [1.548, 2.664, -7.26], [0.004, 0.008, -7.26], [0.001, 5.331, -7.24], [3.079, 5.329, -7.237], [-1.537, 2.663, -5.347], [-0.0, 5.331, -5.349], [0.002, 0.004, -5.356], [1.543, 2.664, -5.357], [1.539, 6.219, -4.722], [1.538, 0.889, -4.722], [3.077, 3.551, -4.722], [0.003, 3.552, -4.723], [1.538, 6.217, -2.831], [1.538, 0.888, -2.831], [3.077, 3.553, -2.831], [0.0, 3.553, -2.831], [0.0, 7.105, -2.204], [0.0, 1.776, -2.204], [1.538, 4.441, -2.204], [-1.538, 4.441, -2.204], [0.0, 7.105, -0.317], [0.0, 1.776, -0.317], [1.538, 4.441, -0.317], [-1.538, 4.441, -0.317], [-1.538, 2.664, 0.307], [0.0, 5.329, 0.307], [0.0, 0.0, 0.307], [1.538, 2.664, 0.307], [-1.538, 2.664, 2.2], [0.0, 5.329, 2.2], [0.0, 0.0, 2.2], [1.538, 2.664, 2.2], [0.0, 7.105, 2.831], [0.0, 1.776, 2.831], [1.538, 4.441, 2.831], [-1.538, 4.441, 2.831], [0.002, 7.106, 4.723], [0.004, 1.777, 4.723], [1.541, 4.441, 4.722], [-1.537, 4.442, 4.722], [1.54, 6.217, 5.346], [1.544, 0.89, 5.349], [3.082, 3.555, 5.348], [0.002, 3.554, 5.344], [1.543, 6.218, 7.236], [0.006, 3.554, 7.235], [1.546, 0.889, 7.244], [3.083, 3.557, 7.243], [1.542, 2.674, 7.855], [-3.065, 5.324, 7.854], [-1.536, 2.676, 7.863], [0.012, 5.322, 7.862], [3.058, 5.316, 9.764], [1.559, 2.661, 9.761], [-0.017, 5.318, 9.764], [0.008, 0.018, 9.76], [3.093, 3.563, 10.326], [-1.519, 6.222, 10.328], [-0.019, 3.54, 10.4], [1.52, 6.207, 10.401], [-0.079, 3.035, 12.196], [1.055, 6.401, 12.198], [3.694, 3.439, 12.47], [1.753, 1.47, 12.472], [0.064, 4.718, 13.978], [2.585, 5.682, 13.985], [1.983, 3.233, 14.086], [-2.367, 5.421, 14.09], [1.856, 1.525, 15.883], [-0.181, 3.145, 15.861], [1.102, 6.257, 15.873], [3.791, 3.501, 15.915], [-0.063, 4.766, 17.692], [1.977, 3.199, 17.693], [-2.383, 5.427, 17.706], [2.565, 5.542, 17.715], [1.832, 1.556, 19.508], [-0.238, 3.134, 19.537], [1.065, 6.203, 19.551], [3.81, 3.457, 19.532], [-0.1, 4.798, 21.36], [1.932, 3.184, 21.334], [-2.422, 5.395, 21.346], [2.575, 5.492, 21.383]]}}, {"contact_face": "(100)", "contact_strains_percent": [3.5, -1.7], "area_angstrom2": 65.6, "formula": "C63Pt30Si96", "electron_barrier_eV": 0.71, "hole_barrier_eV": 2.2, "interface_energy_J_per_m2": 1.52, "rough_electron_barrier_at_the_opposite_face_eV": 1.5, "k_mesh": [4, 4, 1], "largest_force_eV_per_angstrom": 0.086, "relaxation_settled": true, "thickest_mixed_layer_angstrom": 0.0, "contact_atoms": 54, "contact_atoms_over_3.6_angstrom_from_the_semiconductors": 35, "structure_from_the_learned_potential": {"lattice_angstrom": [[6.153, 0.0, 0.0], [0.0, 10.658, 0.0], [2.104, -3.708, 35.104]], "species": ["Pt", "Pt", "Pt", "Pt", "Pt", "Pt", "Si", "Si", "Si", "Si", "Si", "Si", "Pt", "Pt", "Pt", "Pt", "Pt", "Pt", "Si", "Si", "Si", "Si", "Si", "Si", "Si", "Si", "C", "C", "C", "C", "C", "C", "C", "Si", "Si", "Si", "Si", "Si", "Si", "Si", "C", "C", "C", "C", "C", "C", "C", "C", "Si", "Si", "Si", "Si", "Si", "Si", "Si", "Si", "Si", "C", "C", "C", "C", "C", "C", "C", "C", "Si", "Si", "Si", "Si", "Si", "Si", "Si", "Si", "C", "C", "C", "C", "C", "C", "C", "C", "Si", "Si", "Si", "Si", "Si", "Si", "Si", "Si", "C", "C", "C", "C", "C", "C", "C", "C", "Si", "Si", "Si", "Si", "Si", "Si", "Si", "Si", "C", "C", "C", "C", "C", "C", "C", "C", "Si", "Si", "Si", "Si", "Si", "Si", "Si", "Si", "C", "C", "C", "C", "C", "C", "C", "C", "Si", "Si", "Si", "Si", "Si", "Si", "Si", "Si", "C", "C", "C", "C", "C", "C", "C", "C", "Si", "Si", "Si", "Si", "Si", "Si", "Si", "Si", "Pt", "Pt", "Pt", "Pt", "Pt", "Pt", "Si", "Si", "Si", "Si", "Si", "Si", "Pt", "Pt", "Pt", "Pt", "Pt", "Pt", "Si", "Si", "Si", "Si", "Si", "Si", "Pt", "Pt", "Pt", "Pt", "Pt", "Pt", "Si", "Si", "Si", "Si", "Si", "Si"], "cartesian_positions_angstrom": [[2.915, 1.238, -15.384], [2.932, 4.819, -15.347], [5.376, 6.603, -15.393], [2.902, 8.379, -15.334], [5.326, 10.134, -15.22], [5.389, 3.064, -15.076], [0.599, 1.261, -14.256], [0.65, 4.831, -14.213], [0.609, 8.423, -14.192], [3.866, 6.72, -13.347], [3.886, 3.216, -13.2], [3.774, 10.255, -13.234], [-0.006, 6.638, -12.742], [2.42, 1.495, -12.684], [2.475, 4.994, -12.542], [2.371, 8.39, -12.547], [-0.053, 10.317, -12.443], [-0.068, 3.58, -11.896], [4.149, 4.558, -10.782], [-0.049, 1.444, -10.766], [1.307, 4.312, -10.092], [6.074, 7.017, -10.417], [1.455, 9.714, -10.438], [2.98, 1.72, -10.401], [2.927, 7.108, -10.422], [4.655, 9.757, -10.397], [4.488, 6.177, -9.828], [4.568, 0.883, -9.791], [3.06, 8.896, -9.778], [3.003, 3.486, -9.74], [-0.033, 8.796, -9.726], [1.451, 0.847, -9.745], [1.445, 6.182, -9.691], [4.57, 6.192, -7.908], [4.624, 0.901, -7.902], [3.11, 3.538, -7.872], [1.506, 0.88, -7.873], [1.515, 6.234, -7.831], [3.073, 8.897, -7.869], [6.137, 8.858, -7.852], [6.127, 5.355, -7.23], [4.594, 7.972, -7.257], [3.075, 0.018, -7.262], [3.056, 5.315, -7.243], [1.576, 2.649, -7.227], [6.133, 10.644, -7.247], [4.68, 2.685, -7.299], [1.541, 8.009, -7.231], [0.108, 3.606, -7.916], [6.143, 5.333, -5.345], [1.54, 8.0, -5.342], [-0.007, -0.002, -5.353], [1.549, 2.661, -5.346], [3.074, 5.325, -5.349], [4.607, 7.986, -5.356], [3.078, 10.666, -5.36], [4.641, 2.671, -5.374], [4.607, 6.216, -4.713], [6.146, 8.878, -4.72], [4.616, 0.896, -4.727], [6.164, 3.556, -4.718], [1.536, 6.218, -4.719], [3.079, 8.888, -4.719], [1.536, 0.884, -4.719], [3.091, 3.548, -4.725], [4.615, 6.217, -2.831], [6.153, 8.882, -2.831], [4.615, 0.888, -2.831], [6.153, 3.553, -2.831], [1.538, 6.217, -2.831], [3.077, 8.882, -2.831], [1.538, 0.888, -2.831], [3.077, 3.553, -2.831], [3.077, 7.105, -2.204], [4.615, 9.77, -2.204], [3.077, 1.776, -2.204], [4.615, 4.441, -2.204], [6.153, 7.105, -2.204], [1.538, 9.77, -2.204], [6.153, 1.776, -2.204], [1.538, 4.441, -2.204], [3.077, 7.105, -0.317], [4.615, 9.77, -0.317], [3.077, 1.776, -0.317], [4.615, 4.441, -0.317], [6.153, 7.105, -0.317], [1.538, 9.77, -0.317], [6.153, 1.776, -0.317], [1.538, 4.441, -0.317], [6.153, 5.329, 0.307], [1.538, 7.993, 0.307], [0.0, 0.0, 0.307], [1.538, 2.664, 0.307], [3.077, 5.329, 0.307], [4.615, 7.993, 0.307], [3.077, 10.658, 0.307], [4.615, 2.664, 0.307], [6.153, 5.329, 2.2], [1.538, 7.993, 2.2], [0.0, 0.0, 2.2], [1.538, 2.664, 2.2], [3.077, 5.329, 2.2], [4.615, 7.993, 2.2], [3.077, 10.658, 2.2], [4.615, 2.664, 2.2], [3.077, 7.105, 2.831], [4.615, 9.77, 2.831], [3.077, 1.776, 2.831], [4.615, 4.441, 2.831], [6.153, 7.105, 2.831], [1.538, 9.77, 2.831], [6.153, 1.776, 2.831], [1.538, 4.441, 2.831], [3.077, 7.106, 4.728], [4.617, 9.771, 4.713], [3.079, 1.771, 4.715], [4.612, 4.444, 4.707], [6.149, 7.092, 4.725], [1.542, 9.762, 4.698], [6.147, 1.785, 4.712], [1.543, 4.439, 4.72], [4.604, 6.202, 5.378], [6.159, 8.877, 5.324], [4.621, 0.888, 5.366], [6.142, 3.573, 5.34], [1.542, 6.21, 5.378], [3.079, 8.89, 5.354], [1.526, 0.874, 5.312], [3.092, 3.549, 5.345], [1.513, 0.879, 7.175], [0.006, 8.876, 7.189], [6.145, 3.586, 7.225], [3.094, 3.522, 7.23], [3.09, 8.904, 7.245], [1.544, 6.205, 7.273], [4.626, 0.889, 7.262], [4.597, 6.197, 7.28], [1.525, 2.675, 7.705], [4.611, 7.993, 7.813], [1.568, 8.005, 7.848], [3.058, 0.028, 7.851], [4.635, 2.662, 7.914], [0.002, 10.627, 7.903], [3.052, 5.269, 7.948], [0.007, 5.352, 7.951], [1.326, 2.395, 9.518], [5.025, 7.964, 9.638], [2.758, 0.523, 9.633], [1.303, 8.1, 9.691], [2.859, 4.902, 9.811], [5.143, 2.599, 9.772], [6.033, 5.81, 9.834], [6.023, 10.235, 9.819], [4.506, 0.802, 11.193], [4.659, 4.439, 11.227], [1.88, 6.462, 11.286], [1.826, 9.829, 11.314], [2.21, 3.066, 11.578], [4.229, 8.33, 11.767], [0.689, 1.19, 12.352], [0.637, 4.651, 12.42], [0.382, 8.212, 12.536], [3.61, 6.515, 13.159], [3.604, 10.086, 13.269], [3.799, 2.956, 13.281], [5.107, 1.178, 14.09], [5.038, 4.829, 14.118], [1.318, 6.5, 14.176], [1.335, 10.095, 14.185], [1.346, 2.967, 14.28], [4.984, 8.305, 14.402], [2.739, 4.725, 15.233], [2.658, 8.266, 15.279], [2.75, 1.16, 15.232], [5.801, 6.469, 16.021], [5.825, 10.033, 16.033], [5.81, 2.895, 15.994], [4.437, 4.666, 16.97], [4.399, 8.243, 17.046], [4.423, 1.123, 16.967], [1.966, 6.444, 17.05], [1.962, 9.999, 17.088], [2.005, 2.9, 17.016], [0.59, 4.676, 18.058], [0.61, 8.233, 18.082], [0.598, 1.118, 18.054], [3.627, 6.438, 18.84], [3.644, 10.003, 18.874], [3.668, 2.895, 18.832]]}, "structure_relaxed_in_r2scan": {"lattice_angstrom": [[6.153, 0.0, 0.0], [0.0, 10.658, 0.0], [1.997, -3.951, 35.053]], "species": ["Pt", "Pt", "Pt", "Pt", "Pt", "Pt", "Si", "Si", "Si", "Si", "Si", "Si", "Pt", "Pt", "Pt", "Pt", "Pt", "Pt", "Si", "Si", "Si", "Si", "Si", "Si", "Si", "Si", "C", "C", "C", "C", "C", "C", "C", "Si", "Si", "Si", "Si", "Si", "Si", "Si", "C", "C", "C", "C", "C", "C", "C", "C", "Si", "Si", "Si", "Si", "Si", "Si", "Si", "Si", "Si", "C", "C", "C", "C", "C", "C", "C", "C", "Si", "Si", "Si", "Si", "Si", "Si", "Si", "Si", "C", "C", "C", "C", "C", "C", "C", "C", "Si", "Si", "Si", "Si", "Si", "Si", "Si", "Si", "C", "C", "C", "C", "C", "C", "C", "C", "Si", "Si", "Si", "Si", "Si", "Si", "Si", "Si", "C", "C", "C", "C", "C", "C", "C", "C", "Si", "Si", "Si", "Si", "Si", "Si", "Si", "Si", "C", "C", "C", "C", "C", "C", "C", "C", "Si", "Si", "Si", "Si", "Si", "Si", "Si", "Si", "C", "C", "C", "C", "C", "C", "C", "C", "Si", "Si", "Si", "Si", "Si", "Si", "Si", "Si", "Pt", "Pt", "Pt", "Pt", "Pt", "Pt", "Si", "Si", "Si", "Si", "Si", "Si", "Pt", "Pt", "Pt", "Pt", "Pt", "Pt", "Si", "Si", "Si", "Si", "Si", "Si", "Pt", "Pt", "Pt", "Pt", "Pt", "Pt", "Si", "Si", "Si", "Si", "Si", "Si"], "cartesian_positions_angstrom": [[3.002, 1.445, -15.383], [3.008, 5.051, -15.297], [5.508, 6.849, -15.376], [3.068, 8.566, -15.314], [5.474, 10.39, -15.269], [5.454, 3.371, -14.999], [0.601, 1.528, -14.197], [0.723, 5.099, -14.077], [0.706, 8.639, -14.265], [3.957, 7.088, -13.38], [3.843, 3.457, -13.194], [3.822, 10.565, -13.37], [0.034, 6.931, -12.707], [2.432, 1.683, -12.7], [2.593, 5.415, -12.512], [2.358, 8.821, -12.598], [-0.113, 10.405, -12.502], [-0.021, 3.54, -11.956], [4.176, 4.527, -10.777], [-0.076, 1.418, -10.775], [1.216, 4.238, -10.04], [6.049, 7.003, -10.357], [1.401, 9.701, -10.454], [2.955, 1.713, -10.398], [2.913, 6.861, -10.416], [4.663, 9.731, -10.46], [4.514, 6.101, -9.753], [4.535, 0.854, -9.8], [3.041, 8.776, -9.949], [2.961, 3.477, -9.751], [-0.057, 8.78, -9.715], [1.434, 0.817, -9.749], [1.381, 6.102, -9.644], [4.574, 6.144, -7.868], [4.606, 0.875, -7.918], [3.098, 3.513, -7.876], [1.494, 0.848, -7.879], [1.492, 6.19, -7.8], [3.061, 8.839, -7.932], [6.122, 8.836, -7.856], [6.12, 5.313, -7.181], [4.58, 7.941, -7.264], [3.063, -0.036, -7.294], [3.044, 5.284, -7.219], [1.575, 2.611, -7.216], [6.117, 10.619, -7.246], [4.668, 2.657, -7.3], [1.531, 7.98, -7.245], [0.103, 3.574, -7.893], [6.138, 5.313, -5.322], [1.537, 7.985, -5.349], [-0.016, -0.018, -5.359], [1.548, 2.639, -5.343], [3.067, 5.304, -5.339], [4.597, 7.968, -5.359], [3.07, 10.637, -5.377], [4.635, 2.654, -5.375], [4.601, 6.203, -4.704], [6.141, 8.864, -4.724], [4.606, 0.879, -4.73], [6.162, 3.536, -4.708], [1.532, 6.208, -4.71], [3.073, 8.872, -4.719], [1.532, 0.864, -4.72], [3.087, 3.533, -4.716], [4.615, 6.217, -2.831], [6.153, 8.882, -2.831], [4.615, 0.888, -2.831], [6.153, 3.553, -2.831], [1.538, 6.217, -2.831], [3.077, 8.882, -2.831], [1.538, 0.888, -2.831], [3.077, 3.553, -2.831], [3.077, 7.105, -2.204], [4.615, 9.77, -2.204], [3.077, 1.776, -2.204], [4.615, 4.441, -2.204], [6.153, 7.105, -2.204], [1.538, 9.77, -2.204], [6.153, 1.776, -2.204], [1.538, 4.441, -2.204], [3.077, 7.105, -0.317], [4.615, 9.77, -0.317], [3.077, 1.776, -0.317], [4.615, 4.441, -0.317], [6.153, 7.105, -0.317], [1.538, 9.77, -0.317], [6.153, 1.776, -0.317], [1.538, 4.441, -0.317], [6.153, 5.329, 0.307], [1.538, 7.993, 0.307], [0.0, 0.0, 0.307], [1.538, 2.664, 0.307], [3.077, 5.329, 0.307], [4.615, 7.993, 0.307], [3.077, 10.658, 0.307], [4.615, 2.664, 0.307], [6.153, 5.329, 2.2], [1.538, 7.993, 2.2], [0.0, 0.0, 2.2], [1.538, 2.664, 2.2], [3.077, 5.329, 2.2], [4.615, 7.993, 2.2], [3.077, 10.658, 2.2], [4.615, 2.664, 2.2], [3.077, 7.105, 2.831], [4.615, 9.77, 2.831], [3.077, 1.776, 2.831], [4.615, 4.441, 2.831], [6.153, 7.105, 2.831], [1.538, 9.77, 2.831], [6.153, 1.776, 2.831], [1.538, 4.441, 2.831], [3.079, 7.112, 4.73], [4.617, 9.776, 4.716], [3.078, 1.775, 4.719], [4.612, 4.446, 4.705], [6.152, 7.096, 4.726], [1.544, 9.768, 4.702], [6.146, 1.787, 4.715], [1.543, 4.442, 4.721], [4.607, 6.205, 5.373], [6.162, 8.881, 5.324], [4.62, 0.89, 5.368], [6.142, 3.575, 5.337], [1.544, 6.215, 5.372], [3.082, 8.894, 5.357], [1.523, 0.878, 5.318], [3.091, 3.553, 5.339], [1.508, 0.885, 7.187], [0.01, 8.88, 7.189], [6.148, 3.591, 7.222], [3.094, 3.53, 7.222], [3.095, 8.914, 7.253], [1.55, 6.212, 7.268], [4.62, 0.893, 7.269], [4.606, 6.203, 7.276], [1.531, 2.683, 7.707], [4.619, 7.997, 7.816], [1.576, 8.011, 7.846], [3.05, 0.038, 7.861], [4.634, 2.67, 7.903], [-0.009, 10.62, 7.909], [3.059, 5.278, 7.936], [0.015, 5.358, 7.942], [1.293, 2.407, 9.523], [5.063, 7.952, 9.63], [2.714, 0.52, 9.648], [1.34, 8.116, 9.695], [2.893, 4.954, 9.805], [5.113, 2.595, 9.768], [6.029, 5.794, 9.838], [6.04, 10.251, 9.85], [4.47, 0.8, 11.181], [4.654, 4.417, 11.21], [1.868, 6.459, 11.284], [1.835, 9.827, 11.337], [2.203, 2.945, 11.606], [4.238, 8.343, 11.732], [0.68, 1.162, 12.379], [0.675, 4.605, 12.386], [0.368, 8.208, 12.51], [3.589, 6.545, 13.144], [3.597, 10.085, 13.266], [3.863, 2.976, 13.248], [5.119, 1.189, 14.096], [5.068, 4.884, 14.051], [1.292, 6.524, 14.148], [1.297, 10.061, 14.167], [1.344, 3.002, 14.302], [5.002, 8.302, 14.376], [2.747, 4.743, 15.198], [2.649, 8.254, 15.269], [2.717, 1.14, 15.208], [5.773, 6.427, 15.982], [5.843, 10.0, 16.023], [5.767, 2.858, 15.96], [4.384, 4.606, 16.97], [4.388, 8.209, 17.009], [4.393, 1.053, 16.962], [1.984, 6.377, 17.024], [1.987, 9.928, 17.116], [1.979, 2.786, 17.009], [0.582, 4.616, 17.962], [0.611, 8.195, 18.061], [0.585, 1.052, 18.059], [3.664, 6.406, 18.766], [3.639, 9.988, 18.886], [3.67, 2.856, 18.784]]}}], "notes_on_the_results": {"notes": ["the search could add or remove atoms at the chemical potentials given, as if from a reservoir, and the interface energy includes what that gained; had the two crystals been their only source, with pure elements left over, the same cells would give 1.35 J/m², or less if those elements reacted in turn"]}, "run_times": ["structure search with the learned potential PET-MAD, 2 runs (104 to 189 atoms): 543 to 1,006 s each on 16 vCPUs (AMD EPYC).", "r²SCAN relaxation in our DFT code, 2 runs (104 to 189 atoms): 153 to 266 s each on 16 vCPUs (Intel Xeon).", "r²SCAN single point in our DFT code (104 atoms): 280 s on 16 vCPUs (Intel Xeon).", "r²SCAN single point in our DFT code (189 atoms): 174 s on 16 vCPUs (Intel Xeon)."]}